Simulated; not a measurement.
{"formula": "Ca2Pd3Ga5", "space_group": "Ibam", "property": "Bader charges", "method": {"name": "r²SCAN, with Bader's analysis of the density", "program": "our DFT code", "known_error": "In our tests on over 100 crystals, our DFT code's and VASP's mean charges of an element differed by 0.01 e in the median, and by about 0.3 e at most, in perchlorates, where our DFT code's match a calculation with all the electrons."}, "notes": ["Sites are numbered by element in the order of the structure's list, and are given only where an element's atoms differ by 0.05 e or more.", "A Bader charge is not an oxidation state: in a salt it's usually smaller, and in an alloy it also counts how the atoms share the space.", "Our own script averages the atoms' charges, and gives any maximum of the density on a bond between two like atoms of a non-metal or metalloid to those atoms.", "Electrons between the atoms, as in an electride, count as an atom's unless the density has a maximum there."], "values": {"mean_charges_e": {"Ca": 1.41, "Pd": -0.93, "Ga": 0.0}, "charges_of_unlike_sites_e": {"Pd1": -0.73, "Pd2": -1.03, "Ga1": 0.2, "Ga2": -0.04, "Ga3": -0.07}, "mean_basin_volumes_Å3": {"Ca": 13.9, "Pd": 22.4, "Ga": 18.4}}, "structure": {"cell": {"a": 10.113, "b": 12.823, "c": 5.762}, "sites": [["Ca", "8j", 0.2272, 0.36, 0], ["Pd", "4a", 0, 0, 0.25], ["Pd", "8j", 0.092, 0.6447, 0], ["Ga", "4b", 0.5, 0, 0.25], ["Ga", "8g", 0, 0.2082, 0.25], ["Ga", "8j", 0.1684, 0.0967, 0]], "relaxed_in": "r²SCAN", "starting_structure": "a calculated one from the Open Quantum Materials Database"}, "ground_state": {"method": "r²SCAN", "program": "our DFT code", "energy_above_hull_meV_per_atom": 0, "magnetic_order": "none"}, "run_times": {"this_property": ["Our DFT code, r²SCAN single point with Bader charges (20 atoms, 288 k-points): 28 s on 16 vCPUs (Intel Xeon)."]}}